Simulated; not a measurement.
{"property": "adsorption energy", "adsorbate": "EtSH", "adsorbate_name": "ethanethiol", "adsorbate_formula": "C2H6S", "surface": "TiN(111), with a full layer of O in the places of the next N", "series": ["Adsorption of H2S and the thiols, RSH, on TiN(111), with a full layer of O in the places of the next N, changing the group R", "Adsorption of ethyl compounds, EtX, on TiN(111), with a full layer of O in the places of the next N, changing the head group X", "Adsorption of EtSH on TiN(111), changing how the surface is ended"], "definition": "The energy of the slab with one adsorbate, less those of the relaxed clean slab and the free adsorbate, so that a negative one means binding. It has no zero-point, thermal or spin–orbit term.", "method": "Plane-wave PAW DFT, with a dipole correction and Gaussian smearing of 0.2 eV, extrapolated to none. r²SCAN+rVV10 relaxed the slabs at a cutoff of 570 eV with a shifted 2×2 mesh, and their energies are single points with a shifted 3×3 mesh. rev-vdW-DF2 and vdW-DF2 each relaxed the lowest structure and its references again, with no search of its own (so a looser form may be lower in it) and with the slab scaled to its own lattice, at 510 eV (570 for vdW-DF2). The free adsorbate is in a box, at Γ with 0.01 eV of smearing, relaxed from a conformer that the learned potential OrbMol chose. The DFT code's cutoffs are the middle of a smooth edge, and its single points have its search for lower electronic states. The slab's runs have no spin.", "slab": "The slab was cut from the bulk crystal, with 7 atomic layers, of which 4 are Ti. The lowest 3 are held at the bulk's places. A held layer of O covers its back. Its cell has 48 Ti, 36 N and 24 O, and one adsorbate on one side, which is 1.08 per nm².", "search": "The learned potential PET-MAD with D3 and another learned potential proposed poses from 240 starts and 48 further moves. DFT took a few steps in 10 trials, and went on to relax 4. The search was for the whole molecule, and didn't look for its reactions, whose products may lie much lower. Starts were put in contact, so a barrier may lie between the gas and a structure here.", "known_errors": "This sort of face wasn't checked against measurements. On others r²SCAN+rVV10 mostly bound small adsorbates too strongly, with mean errors of 23% for atoms, radicals and CO on bare metals, 31% for other molecules there and 41% on bare conducting compounds. Against the RPA on its own structures, on Cu, Ru, Mo and TiN, r²SCAN+rVV10 bound molecules more strongly by 0.42 eV on average (44%, in 38 cases), and atoms and radicals by 0.45 eV (12%, in 17). rev-vdW-DF2 did so by 21% and 13%. In 70 random cases, two searches that were at least as thorough as this one differed by over 0.05 eV in five (by up to 1.2 eV, or about 50%), and in a sixth only one of them found a minimum with the molecule whole. So a lower structure is missed in a few per cent or more. In 25 cases, 1.3 to 2 times the area moved the energy by 0.02 eV on average (1%), and 0.19 at most. On ten metallic faces two more held layers moved CO's and O's energies by 0.06 eV on average (2%), and by 0.13 at most.", "notes": ["The full, ordered layer is an idealised ending."], "doubts": ["Some of these results are doubtful; see the notes after them."], "adsorption_energy_eV": {"r²SCAN+rVV10": -0.46, "rev-vdW-DF2": -0.39, "vdW-DF2": -0.92}, "agreement": "The 3 functionals agree on the sign. They span 0.53 eV, or 115% of r²SCAN+rVV10's value.", "in_r²SCAN+rVV10": {"geometry": {"about": "A bond here is a distance within 0.4 Å of the sum of two covalent radii, or 0.3 Å with H.", "binding": "Its S is bonded to 1 Ti of the surface.", "bonds_to_the_surface": {"adsorbate S (which had bonds to 1 C and 1 H) to surface Ti (which had 3 N and 3 O among its neighbours)": {"ang": [2.69], "bond_index_ICOBI": [0.43]}}, "height_of_its_lowest_S_over_the_outermost_O_ang": 2.3, "angles_free_and_adsorbed_deg": {"at its bonded S": [[96.6], [97.9]]}, "largest_move_in_the_slab_but_for_H_ang": {"Ti": 0.55}, "shortest_distance_to_its_periodic_images_ang": 6.57}, "parts_of_the_energy_eV": {"straining_the_slab": 0.56, "straining_the_adsorbate": 0.03, "joining_the_two_in_those_shapes": -1.05}, "rVV10's_term_within_the_whole_eV": -0.3, "bader_charges_e": {"net_on_the_adsorbate's_atoms": 0.18, "at_its_closest_bonds_before_and_after": {"adsorbate S (which had bonds to 1 C and 1 H)": [0.0, 0.04], "surface Ti (which had 3 N and 3 O among its neighbours)": [2.09, 2.16]}}, "dipole_of_the_free_adsorbate_debye": 1.72, "work_function_clean_and_covered_eV": [5.64, 4.4], "d_band_centre_of_the_clean_site_from_the_fermi_level_eV": {"Ti": 0.69}, "other_relaxed_structures": [{"binding": "Its S is bonded to 1 Ti of the surface.", "closest_bonds": ["adsorbate S (which had bonds to 1 C and 1 H) to surface Ti (which had 3 N and 3 O among its neighbours), 2.67 Å"], "energy_from_the_same_zero_eV": -0.43}, {"binding": "No atom of it is within bonding distance of the surface, and it has no ordinary hydrogen bond.", "energy_from_the_same_zero_eV": -0.36}], "structure": {"about": "In Å, from the slab's nearest atom, with z along the outward normal.", "cell_ang": [[10.347, 0.0, 0.0], [-5.174, 8.961, 0.0], [0.0, 0.0, 30.0]], "adsorbate": ["C 2.89 0.00 3.06", "C 1.38 -0.01 2.86", "S 0.86 -1.66 2.28", "H 3.20 1.00 3.37", "H 3.19 -0.71 3.84", "H 3.42 -0.25 2.14", "H 0.85 0.17 3.79", "H 1.07 0.72 2.12", "H -0.47 -1.47 2.35"], "nearest_atoms_of_the_slab": ["O 0.00 0.00 0.00", "O 2.69 -1.55 0.00", "Ti 0.90 -1.56 -0.41", "O 2.62 1.44 -0.03", "O 5.21 -0.07 -0.03", "O -0.01 -3.11 0.01", "O -2.56 -1.56 -0.03", "Ti 3.49 -0.04 -1.04", "O 0.03 2.93 -0.03", "Ti 0.91 1.45 -1.04", "Ti -1.71 -0.06 -1.04"]}}, "as_the_other_functionals_relaxed_it": {"rev-vdW-DF2": {"lattice_longer_by_percent": 0.1, "bond_from_its_S_to_Ti_ang": 2.71}, "vdW-DF2": {"lattice_longer_by_percent": 2.5, "binding": "Its S is bonded to 1 Ti of the surface. Within the slab 3 Ti–N bonds opened.", "bond_from_its_S_to_Ti_ang": 2.58}}, "orbital_levels_from_the_vacuum_eV": {"about": "An empty level within 1.2 eV of the vacuum is left out.", "r²SCAN+rVV10": {"free_adsorbate": {"highest_filled": -5.78}}}, "notes_on_the_results": {"doubts": ["In vdW-DF2 the adsorbate moved the slab otherwise than in r²SCAN+rVV10, by up to 1.0 Å."]}, "runs_below": "They are those on the slab with its adsorbate, and any that ran out of memory. The references' had like inputs, and are left out with their warnings. The first steps were stopped after six on purpose, which the DFT code can call a failure.", "run_times": ["relaxations with a learned potential, and not DFT (117 atoms): 34 s on one shared H100.", "search for poses with the learned potential PET-MAD-S 1.6.0 and D3 (117 atoms): 1,505 s on 16 vCPUs (AMD EPYC).", "r²SCAN+rVV10 first steps from several poses in the DFT code, 3 runs (117 atoms): 567 to 1,180 s each on 8 vCPUs (AMD EPYC, Intel Xeon).", "r²SCAN+rVV10 relaxation, 3 runs (117 atoms): 104 to 720 s each on 8 vCPUs (AMD EPYC).", "run in the DFT code that needed more memory, 2 runs: 553 to 558 s each on 8 vCPUs (AMD EPYC).", "r²SCAN+rVV10 single point (117 atoms): 544 s on 16 vCPUs (AMD EPYC).", "r²SCAN+rVV10 single point, 2 runs (117 atoms): 601 to 609 s each on 8 vCPUs (AMD EPYC).", "rev-vdW-DF2 relaxation (117 atoms): 260 s on 8 vCPUs (AMD EPYC).", "rev-vdW-DF2 single point (117 atoms): 147 s on 8 vCPUs (AMD EPYC).", "vdW-DF2 relaxation (117 atoms): 952 s on 8 vCPUs (AMD EPYC).", "vdW-DF2 single point (117 atoms): 175 s on 8 vCPUs (AMD EPYC)."]}